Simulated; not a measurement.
{"formula": "BaNiF4", "space_group": "Cmc2_1", "property": "barrier to an ion's migration", "of": {"ion": "Ba", "charge": 2, "mechanism": "vacancy", "path": "the easiest"}, "method": {"name": "HSE06 in a supercell, on paths from nudged elastic bands in the learned potential PET-OMat", "program": "The DFT code, with UPET 0.3.1 and ASE 3.30 for the paths", "known_error": "In our tests on 21 barriers of charged defects in insulators, nearly all of them vacancies, HSE06 missed the measured one by 0.16 eV on average and was too low in 17, where r²SCAN missed by 0.13 eV; none of those tests was on a magnet."}, "notes": ["The barrier is the least energy, above the lowest form of one isolated vacancy, at which the hops that were found join into an endless path. The energy to make the vacancy, its binding to other defects, and zero-point motion are left out.", "The potential's own figures come from structures that the learned potential PET-OMat relaxed and DFT didn't. The potential was trained on PBE, and has no notion of charge.", "HSE06 samples the supercell's whole zone with one special k-point.", "The search follows a limited number of forms and hops, and can miss a lower path.", "Fixed settings of the search for hops, unless a run says otherwise: BFGS relaxes the defect's forms to 0.015 eV/Å or for 150 steps, whichever comes first. Each hop is first relaxed halfway along, in up to 5 of the roomiest ways past the atoms in between. Only hops that may bear on a barrier, and a few more, get a band, by one of those ways. Another way gets one only if its middle lies below that band's top, so a lower way can be missed. A band starts with 5 to 9 images between its ends, and has springs of 1 eV/Å² and the improved tangent. FIRE moves it to 0.3 eV/Å or for 25 steps, and then, with its top image climbing and looser limits for the others, to 0.04 eV/Å or for 80 steps. A band that passes a resting place is split there. A top image that hasn't settled is then moved on its own, by BFGS. A hop is given up if its ends relax to other places, if over 0.12 eV/Å is left on its top image, or if an atom jumps over 2.2 Å between images. In a larger cell BFGS relaxes each form and saddle to 0.01 eV/Å or for 110 steps, with a saddle kept from moving along its unstable mode, or along its band if none is found. It counts as lost there if its fastest atom's distance to one of its 4 nearest neighbours changes by over 0.3 Å. Any band still running 120 minutes into the search is stopped, and so is any relaxation at 180 minutes.", "Fixed settings of the denser bands in PET-OMat: up to 12 hops that still have no saddle, and may decide the easiest path or the barrier that was asked for, get such bands from two starts, and keep the lower. Those have 7 to 35 images between their ends, whatever number the run has set, and springs of 5 eV/Å². FIRE moves them whole for up to 250 steps, and only then do their top images climb, by BFGS. They are given up 220 minutes into the search, and in this potential the search's other two limits on time are 180 minutes longer than usual.", "Fixed settings of DFT's correction of a hop: it takes up to 10 quasi-Newton steps, which start from the potential's force constants and move no atom over 0.2 Å. They end once the next is predicted to change the energy by under 0.02 eV, or 0.06 after the last that is allowed, and that change is added. A saddle whose first forces reach 0.15 eV/Å (rms) is also tested by a step off it, if any step is left. HSE06 takes its own such steps after the semilocal functional's, from that one's geometry and force constants wherever it has settled the cell.", "The remaining notes are on the crystal's structure and ground state.", "In our tests on five chlorides and bromides, the gap in r²SCAN with a U was up to 1.5 eV too narrow. We have tested no fluoride, whose gap may be several eV too narrow.", "r²SCAN+U can choose the wrong magnetic order, or give one to a crystal that really has none."], "caution": "Some of these results are doubtful; see the notes after them.", "values": {"barrier_eV": 1.6, "path_crosses_the_crystal": "along a", "hops_calculated_in_DFT": [{"between": "two Ba sites", "length_Å": 4.17, "direction": "along a", "saddle_above_the_lowest_form_eV": 1.6}, {"between": "two Ba sites", "length_Å": 4.68, "saddle_above_the_lowest_form_eV": 2.06}], "neighbours_of_the_moving_ion": {"at_the_limiting_saddle": "6 F at 2.38 to 2.76 Å, 2 more F at 3.17 to 3.30 Å and 4 Ni at 3.41 to 3.97 Å", "nearest_other_atom_there": "F at 3.50 Å", "nearest_F_when_it_is_on_its_lattice_site": "9 at 2.62 to 3.02 Å"}, "by_the_learned_potential_alone": {"barrier_without_size_correction_eV": 1.66, "energies_along_the_limiting_hop_without_size_correction_eV": [0.02, 0.31, 0.83, 1.43, 1.54, 1.66, 1.05, 0.27, 0.02], "limiting_hop_bows_by_Å": 0.9}}, "structure": {"cell": {"a": 4.171, "b": 14.468, "c": 5.801}, "sites": [["Ba", "4a", 0, 0.1453, 0], ["Ni", "4a", 0, 0.4117, 0.0376], ["F", "4a", 0, 0.0803, 0.542], ["F", "4a", 0, 0.3014, 0.2375], ["F", "4a", 0, 0.3318, 0.7663], ["F", "4a", 0, 0.4739, 0.3517]], "relaxed_in": "r²SCAN+U (U = 2.4 eV on Ni)", "starting_structure": "a measured one from the Crystallography Open Database"}, "ground_state": {"method": "r²SCAN+U", "program": "dft", "energy_above_hull_meV_per_atom": 2, "magnetic_order": "antiferromagnetic"}, "notes_on_the_results": {"notes": ["The supercell has 48 atoms and repeats every 9.5 Å, with the crystal's lattice held. The vacancy is made by removing Ba²⁺, against a uniform background charge, so no polaron goes with it. The lattice is r²SCAN+U's, and HSE06's own could give another barrier. The potential has no notion of charge, so its own energies may be those of another charge.", "The barrier isn't corrected for the strain between the defect and its periodic copies, which is often worth 0.1 eV. The potential's correction, from a cell of 288 atoms (16.1 Å), wasn't applied, since not every form and saddle could be followed into that cell. By a sum over point charges, the charge's interaction with its copies makes the barrier too high by about 0.9 eV divided by the static permittivity, which wasn't calculated.", "For comparison, r²SCAN+U by the DFT code puts the limiting saddle 1.65 eV above the same form of the vacancy, in the same supercell, where HSE06 has 1.60.", "The supercell's net moment is 0.0 μB with the vacancy at rest, and 0.0 at the saddle. Each was started from one pattern of spins, and other states of the spins or orbitals, which weren't searched, could shift the barrier.", "On the vacancy as r²SCAN+U had relaxed it, HSE06 found forces of 0.08 eV/Å (rms), and took 2 steps, which moved atoms by up to 0.07 Å. On the saddle as r²SCAN+U had relaxed it, HSE06 found forces of 0.08 eV/Å (rms), and took 1 step, which moved atoms by up to 0.11 Å.", "Of 4 candidate hops, the potential has a finished band for each. With no correction for the cell's size, it has the limiting hop's top at 1.66 eV. The lowest hops that this calculation left to the potential are one of 5.11 Å in the bc plane, with its top at 3.16 eV; one of 5.80 Å along c, at 3.44 eV.", "HSE06's barrier was sought only for the easiest path. In the semilocal functional, the easiest path takes 1.65 eV, and joining hops into one network in all three directions takes 3.56 eV, by a calculation that rests partly on structures which only the potential relaxed.", "To the potential this lattice is squeezed, with a mean pressure of 3.1 GPa, which can shift its own values. PET-OMat learned the oxides and fluorides of Ni with a Hubbard U. PET-OMat takes no spins as input, and learned mostly from parallel ones.", "In the supercell the potential has 1.66 eV for the saddle that limits its own easiest path, and on the same structures, with no atom moved, a second potential, MACE-MPA-0, has 1.65 eV."]}, "run_times": {"this_property": ["PBEsol+U single point (24 atoms, 8 k-points, spin-polarised): 11 s on 4 vCPUs (AMD EPYC).", "HSE06 single point, 9 runs (spin-polarised): from 24 s (24 atoms, 8 k-points) to 62 s (47 atoms, 1 k-point, charged cell) on 16 vCPUs (AMD EPYC), summing to 6.6 min.", "r²SCAN+U single point, 15 runs (spin-polarised): from 15 s (24 atoms, 8 k-points) to 31 s (47 atoms, 1 k-point, charged cell) on 4 vCPUs (AMD EPYC), summing to 6.7 min.", "The learned potential PET-OMat, relaxations and nudged elastic bands for a vacancy's hops, then single points of the smaller cell in MACE-MPA-0 (47 atoms, at least 4 paths, minima and saddles relaxed again with 287 atoms): 10 min on 16 vCPUs (AMD EPYC).", "The learned potential PET-OMat, finite-difference Hessian to precondition DFT's steps, 3 runs (47 atoms): 30 to 33 s each on 4 vCPUs (AMD EPYC), summing to 94 s.", "Together these used 5.1 vCPU-hours."]}}